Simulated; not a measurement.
{"formula": "Cr4As3", "space_group": "Cm", "property": "magnetic ground state among collinear orders", "method": {"name": "r²SCAN", "program": "dft", "known_error": "On metals of V to Ni other than oxides and halides in our tests, it told rightly whether a magnet has a net moment or is an antiferromagnet in 82 of 96, made strong magnets' net moments 14% too large on average, and gave moments to 13 of 22 that have no magnetic order. Its competing phases and elements may have used any of our builds. Put on one zero, their energies agreed within 0.13 meV per atom in nine of ten, but about one magnetic run in fifty ended in another state."}, "notes": ["The moments are spins alone, and a site's is that within a sphere whose radius is about 0.4 of its atom's shortest bond.", "A label such as Cr2 counts that element's sites, in the structure's order.", "r²SCAN puts the magnetic metals Cr, Fe and Co too low in energy beside many of their compounds, so one that has been made can seem unstable, most of all where that element is among its competing phases.", "Plain r²SCAN's moments in the antiferromagnetic metals that we tested were about right where the measured ones are large, but 1 to 2 μB too high where those are about 2 μB or less. Plain r²SCAN also gives moments, small or large, to many metals that have no magnetic order.", "r²SCAN's large moments on Cr made several metals' volumes over 5% too large in our tests."], "caution": "Some of these results are doubtful; see the notes after them.", "values": {"magnetic_order": "antiferromagnetic", "kind_of_order_is_decided_in_this_method": true, "net_moment_μB_per_formula_unit": 0.0, "site_moments_μB": {"Cr2": [3.11, -3.11], "Cr1": [2.97, -2.97], "Cr8": [3.01, -3.01], "Cr3": [2.83, -2.83], "Cr7": [3.16, -3.16], "Cr4": [3.3, -3.3], "Cr6": [3.05, -3.05], "Cr5": [3.04, -3.04], "As6": [0.16, -0.16], "As1": [0.09, -0.09], "As3": [0.13, -0.13]}, "list_of_orders": [{"order": "spins opposed in all of the Cr–Cr pairs at 2.77 Å, all at 2.89 Å, all at 2.97 Å, none at 2.99 Å, none at 3.06 Å and none at 3.08 Å", "energy_meV_per_magnetic_atom": -1.0}, {"order": "spins opposed in all of the Cr–Cr pairs at 2.77 Å, all at 2.89 Å, none at 2.97 Å, none at 2.99 Å, none at 3.06 Å and none at 3.08 Å", "energy_meV_per_magnetic_atom": 0}, {"order": "spins opposed in all of the Cr–Cr pairs at 2.77 Å, half at 2.89 Å, all at 2.97 Å, half at 2.99 Å, none at 3.06 Å and half at 3.08 Å", "energy_meV_per_magnetic_atom": 2.7}, {"order": "spins opposed in all of the Cr–Cr pairs at 2.77 Å, all at 2.89 Å, all at 2.97 Å, none at 2.99 Å, all at 3.06 Å and none at 3.08 Å", "energy_meV_per_magnetic_atom": 7.6}, {"order": "the ground state's order (spins opposed in all of the Cr–Cr pairs at 2.77 Å, all at 2.89 Å, all at 2.97 Å, none at 2.99 Å, half at 3.06 Å and none at 3.08 Å)", "energy_meV_per_magnetic_atom": 11.7}]}, "structure": {"cell": {"a": 13.219, "b": 3.666, "c": 9.671, "beta": 103.65}, "sites": [["Cr", "2a", 0, 0, 0], ["Cr", "2a", 0.0006, 0, 0.5097], ["Cr", "2a", 0.2229, 0, 0.6539], ["Cr", "2a", 0.3509, 0, 0.0442], ["Cr", "2a", 0.4364, 0, 0.7726], ["Cr", "2a", 0.5668, 0, 0.214], ["Cr", "2a", 0.6567, 0, 0.9545], ["Cr", "2a", 0.7756, 0, 0.3351], ["As", "2a", 0.0716, 0, 0.7779], ["As", "2a", 0.1889, 0, 0.1516], ["As", "2a", 0.3604, 0, 0.5063], ["As", "2a", 0.6364, 0, 0.4848], ["As", "2a", 0.8137, 0, 0.8388], ["As", "2a", 0.936, 0, 0.2311]], "relaxed_in": "r²SCAN", "starting_structure": "a calculated one from the Alexandria database"}, "ground_state": {"method": "r²SCAN", "program": "dft", "energy_above_hull_meV_per_atom": 40}, "notes_on_the_results": {"notes": ["By their coarse meshes of k-points, the list's energies can be several meV off.", "The crystal's relaxation began in space group C2/m with 14 atoms in the primitive cell, and didn't keep that symmetry.", "An estimate puts this formula's other structure higher. It rests on a stored DFT result in the DFT code's r²SCAN.", "Spins are opposed in all of the Cr6–Cr8 pairs at 2.73 Å and in all of the Cr1–Cr6 pairs at 2.75 Å.", "This is the lowest state found from 61 collinear starts. The list's distances and energies, per Cr, are from rougher runs with fewer k-points, on the structure relaxed from parallel spins. With the two compared states relaxed and with the full k-points, this state lies 18.8 meV per Cr below the state that parallel spins led to. The order that is lowest in the list ends 4.7 meV per Cr above this one. Some spins of a parallel start turned over by themselves, so there is no relaxed parallel state to compare with. The list leaves out further states, from +8.4 up.", "This order ends lower than in the list, after a relaxation that strains the crystal by up to 3.5% and shifts atoms by up to 0.11 Å."]}}